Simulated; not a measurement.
{"formula": "CaC2", "space_group": "I4/mmm", "property": "band gap under pressure", "method": {"name": "r²SCAN, from cells of slightly less and more volume with the shape and atoms relaxed, at 0 K", "program": "dft", "known_error": "In our tests of r²SCAN on nine mostly stiff crystals without moments, the gap's dE/d ln V was on average 1.0 eV from the measured one and its dE/dP 7 meV per GPa, though a soft crystal's error per GPa can be many times that."}, "notes": ["The remaining notes are on the crystal's structure and ground state.", "The gap in r²SCAN is typically 20 to 30% too narrow, by our tests."], "caution": "Some of these results are doubtful; see the notes after them.", "values": {"gap_slope_with_pressure_meV_per_GPa": -70.0, "gap_slope_with_log_volume_eV": 4.09, "least_direct_gap_slope_with_log_volume_eV": 2.67, "hydrostatic_bulk_modulus_GPa": 58.4}, "measured": ["Measured: bulk modulus 62 GPa (CaC2-I, tetragonal, powder, in situ high-pressure XRD)."], "structure": {"cell": {"a": 3.866, "c": 6.393}, "sites": [["Ca", "2a", 0, 0, 0], ["C", "4e", 0, 0, 0.4021]], "relaxed_in": "r²SCAN", "starting_structure": "a calculated one from the Materials Project"}, "ground_state": {"method": "r²SCAN", "program": "dft", "energy_above_hull_meV_per_atom": 94, "band_gap_eV": 1.66, "magnetic_order": "none"}, "notes_on_the_results": {"notes": ["With 2% less and more volume (steps of 0.02 in ln V), and the shape and atoms relaxed, the pressure changes by +1.22 and −1.12 GPa, which is a bulk modulus of 58.4 GPa. Each 1% of volume changes a by 0.41% and c by 0.18%.", "The r²SCAN gap changes by −83 meV when squeezed and by +80 meV when stretched, so dE/d ln V is 4.09 eV and dE/dP is −70.0 meV per GPa.", "The least direct gap changes by −54 meV when squeezed and by +52 meV when stretched, so its dE/d ln V is 2.67 eV and its dE/dP is −45.7 meV per GPa.", "In this method a strain lowers the structure's energy, so it is mechanically unstable, and these results are for it with its symmetry kept."]}, "run_times": {"this_property": ["r²SCAN relaxation in a fixed cell, 5 runs (3 atoms, 800 k-points): from 5 s (3 steps) to 8 s (4 steps) on 4 vCPUs (AMD EPYC), summing to 31 s.", "r²SCAN single point with band energies, 3 runs (3 atoms, 200 k-points, bands at 62 k-points): 5 to 6 s each on 4 vCPUs (AMD EPYC), summing to 17 s.", "Together these used 3.2 vCPU-minutes."]}}